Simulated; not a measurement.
{"formula": "Sr3YMg4", "space_group": "P4/mmm", "property": "electric field gradients and quadrupole couplings", "method": {"name": "r²SCAN", "program": "dft", "known_error": "In our tests on 74 crystals, none a known magnet or with a U, 83 quadrupole couplings lay typically 10% from the measured ones, but small ones can be far off, and in four salts with nearly degenerate d orbitals Fe's Mössbauer splittings were mostly 1.6 to 3 times too large."}, "notes": ["The gradients are for atoms at rest. Vzz is the tensor's principal value of largest size. A coupling is the size of eQVzz/h, for the isotope's tabulated quadrupole moment Q (Stone, IAEA, INDC(NDS)-0833, 2021). A site's number counts its element's sites in the structure's order.", "The gradients are those of the magnetic state, whose order, uneven filling of the orbitals or slight distortion can give a site a gradient or an asymmetry that the structure's symmetry forbids. Where it makes a site's atoms differ, the largest is given. An NQR line leaves out the hyperfine field of that order, which would split it."], "caution": "Some of these results are doubtful; see the notes after them.", "structure": {"cell": {"a": 4.054, "c": 16.708}, "sites": [["Sr", "1a", 0, 0, 0], ["Sr", "2g", 0, 0, 0.2632], ["Y", "1b", 0, 0, 0.5], ["Mg", "2h", 0.5, 0.5, 0.1298], ["Mg", "2h", 0.5, 0.5, 0.3978]], "relaxed_in": "r²SCAN", "starting_structure": "a calculated one from the Alexandria database"}, "values": {"sites": {"Sr1": {"Vzz_1e21_V_per_m2": -0.99, "asymmetry": 0.0, "isotope": "87Sr", "quadrupole_coupling_size_MHz": 7.27, "highest_NQR_line_MHz": 1.21}, "Sr2": {"Vzz_1e21_V_per_m2": -1.73, "asymmetry": 0.0, "isotope": "87Sr", "quadrupole_coupling_size_MHz": 12.8, "highest_NQR_line_MHz": 2.13}, "Y": {"Vzz_1e21_V_per_m2": 4.96, "asymmetry": 0.0}, "Mg1": {"Vzz_1e21_V_per_m2": -0.08, "asymmetry": 0.0, "Vzz_axis": "along c", "isotope": "25Mg", "quadrupole_coupling_size_MHz": 0.407, "highest_NQR_line_MHz": 0.122}, "Mg2": {"Vzz_1e21_V_per_m2": 0.05, "asymmetry": 0.0, "Vzz_axis": "along c (towards a neighbouring Mg)", "isotope": "25Mg", "quadrupole_coupling_size_MHz": 0.236, "highest_NQR_line_MHz": 0.071}}}, "ground_state": {"method": "r²SCAN", "program": "dft", "energy_above_hull_meV_per_atom": 41, "magnetic_order": "ferromagnetic", "kind_of_order_is_decided_in_this_method": false}, "notes_on_the_results": {"notes": ["At Mg1, a coarser mesh of k-points changes the gradient by 15%.", "At Mg2, a coarser mesh of k-points changes the gradient by 24%.", "At Sr1, Sr2 and Y, a coarser mesh of k-points may change the gradient by up to a quarter, or by 0.04 × 10²¹ V/m² where it is small.", "The remaining notes are on the crystal's structure and ground state.", "The magnetic order is undecided, since a rougher run with opposed spins, which are slight within the atomic spheres, ended near or below parallel spins and wasn't followed up. DFT often gives a metal weak moments that the real one lacks, so this one's may not be real."]}, "run_times": {"this_property": ["r²SCAN single point with electric field gradients, 2 runs (8 atoms, spin-polarised): 28 s (676 k-points) and 54 s (1,452 k-points) on 16 vCPUs (Intel Xeon)."]}}